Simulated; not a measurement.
{"material": "amorphous Al₆₉Ba₁₇Hf₁₄ oxide", "nominal_atomic_percent": {"Al": 27.77, "Ba": 6.84, "Hf": 5.63, "O": 59.76}, "how_its_cells_were_made": "The learned potential PET-MAD-S 1.6 cooled 6 melts of about 101 atoms (starting temperature 3300 to 3700 K) at 72 to 82 K/ps, with its pressure corrected to DFT's, to 45% of their starting temperature, and then to 300 K in a few ps. VASP, in r²SCAN+rVV10 without spin, then relaxed each glass's atoms and volume at 0 K. Springs kept the hot anions from pairing. So fast a quench leaves more disorder than a real glass has, and the composition may really crystallise or unmix.", "cell": "Number 5 of 6. One cell's values scatter about the glass's.", "atoms_in_the_cell": {"Al": 28, "Ba": 7, "Hf": 5, "O": 59}, "structure": {"method": "A learned potential's quench, last relaxed in r²SCAN+rVV10 by our DFT code.", "cubic_cell_side_angstrom": 11.024, "positions_angstrom": {"Al": [[0.9, 10.22, 10.04], [8.45, 8.53, 2.44], [4.56, 9.41, 5.47], [2.62, 5.27, 6.38], [9.29, 5.11, 0.07], [6.0, 9.09, 0.34], [3.84, 10.0, 9.55], [6.35, 10.86, 6.78], [10.55, 1.95, 4.09], [0.07, 10.05, 3.04], [0.54, 4.2, 1.57], [6.5, 3.51, 0.25], [7.45, 6.94, 10.95], [0.82, 4.86, 4.36], [2.53, 9.07, 1.36], [10.94, 7.39, 0.12], [0.64, 2.77, 6.75], [8.84, 2.52, 1.67], [4.42, 8.05, 2.99], [10.15, 6.87, 6.22], [10.35, 6.97, 3.27], [6.55, 0.5, 10.01], [1.92, 0.49, 8.06], [5.3, 5.74, 5.18], [2.26, 6.43, 2.18], [1.74, 7.93, 4.79], [9.21, 10.66, 0.58], [8.72, 1.83, 6.69]], "Ba": [[3.91, 6.39, 10.38], [9.12, 9.74, 8.11], [7.32, 4.86, 8.03], [8.08, 4.35, 4.18], [2.8, 0.82, 4.29], [3.04, 1.81, 0.16], [6.54, 0.67, 3.6]], "Hf": [[1.91, 8.07, 7.84], [7.29, 7.95, 5.09], [4.29, 4.19, 2.32], [10.51, 2.3, 9.82], [0.17, 5.39, 8.93]], "O": [[9.12, 6.82, 10.4], [3.64, 8.46, 8.75], [5.2, 7.39, 4.47], [0.23, 0.39, 4.11], [9.48, 10.08, 2.21], [8.89, 8.05, 6.26], [6.51, 2.23, 10.11], [0.18, 8.45, 3.9], [4.32, 5.25, 6.52], [10.38, 9.75, 10.62], [7.52, 10.44, 0.1], [7.68, 3.18, 6.45], [4.86, 0.16, 5.9], [1.61, 1.36, 6.65], [9.03, 1.93, 3.27], [6.14, 9.1, 6.34], [2.14, 6.12, 4.84], [9.53, 4.1, 9.67], [0.12, 5.54, 0.06], [3.51, 0.42, 8.68], [0.46, 3.35, 3.4], [10.0, 7.64, 1.64], [0.99, 0.92, 9.59], [2.36, 4.62, 1.7], [8.58, 7.11, 3.58], [10.21, 2.44, 5.78], [1.72, 7.53, 0.8], [9.92, 5.79, 7.56], [3.96, 2.27, 2.55], [4.4, 8.74, 1.27], [4.48, 9.73, 3.74], [0.65, 7.74, 6.31], [6.95, 6.03, 5.77], [5.16, 10.52, 10.59], [7.13, 2.86, 1.72], [4.86, 4.08, 0.41], [9.53, 1.44, 8.24], [7.37, 9.32, 3.63], [6.13, 7.73, 10.12], [9.39, 1.4, 0.38], [6.78, 10.89, 8.44], [2.58, 8.02, 3.13], [0.65, 3.44, 8.39], [2.93, 8.75, 5.94], [1.49, 10.29, 2.05], [0.58, 7.49, 9.39], [4.09, 6.34, 2.17], [7.21, 8.06, 1.27], [5.42, 4.54, 3.92], [1.5, 4.0, 5.83], [1.12, 9.9, 8.27], [9.61, 4.13, 1.53], [0.61, 5.82, 2.74], [10.38, 5.81, 4.82], [2.47, 9.9, 10.74], [7.39, 5.12, 0.04], [0.7, 2.92, 0.34], [2.01, 5.91, 7.93], [7.87, 0.41, 6.06]]}}, "density": {"method": "The volume that VASP's r²SCAN+rVV10 gave after the learned potential's quench.", "known_error": "It was 4% from the measured density (root mean square) in 45 oxide glasses and dense films.", "g_per_cm3": 4.4}, "thermal_conductivity": {"method": "Calculated by the harmonic theory of Allen and Feldman, in r²SCAN+rVV10 without spin, by our plane-wave PAW DFT code. That relaxed the cell's atoms again at its volume, to 0.003 eV/Å, and found its force constants by perturbation theory, at 500 eV and Γ. They were interpolated to 4×4×4 wavevectors, with the long-ranged forces of the Born charges. A mode's diffusivity sums its couplings to the others by the heat flux, and we gave that sum's delta function a Gaussian's standard deviation of 1.3 meV, which is four spacings of the lower half of the modes. The modes have Bose–Einstein statistics, and the structure is frozen at every temperature. Anharmonicity, the long free paths of sound waves, any electrons' heat and a film's interfaces are left out.", "known_error": "It usually reads low, and it failed its check on films. For about 55 bulk oxide glasses at room temperature, it gave a median 0.8 of the measured value, and 0.65 to 1.1 for eight in ten. About a quarter of those were measured as diffusivities, which we multiplied by our own heat capacities. For 19 oxide and nitride films the median was 0.8 too, but that range was 0.5 to 1.6, and it predicted the changes between one laboratory's films no better than assuming none. In–Zn and In–Ga–Zn oxides read 0.45 to 0.75, and no oxide of Hf or Zr could be checked. Other temperatures are nearly unchecked, and the cold values can be much lower still, as Si₃N₄'s was at 100 K.", "at_300_k_w_per_m_k": 0.783, "along_x_y_and_z_at_300_k_w_per_m_k": [0.8, 0.78, 0.77], "by_temperature_w_per_m_k": {"100 K": 0.339, "150 K": 0.499, "200 K": 0.622, "250 K": 0.715, "300 K": 0.783, "400 K": 0.873, "500 K": 0.925, "600 K": 0.956}}, "dielectric_response": {"method": "Perturbation theory in r²SCAN+rVV10 by our DFT code, on a shifted 2×2×2 mesh, with the ions' part from the harmonic modes at Γ. One soft mode can dominate that part in a cell.", "known_error": "These weren't themselves checked against measurements. In 356 oxide cells both constants were a median 2% above those of a method in VASP, whose static constant erred by about 25% against measured oxides. That one was 1.6 to 1.8 times too high for five of nine films with much La or Zr, and only 0.4 to 0.6 of the four highest measured constants, those of Nb₂O₅, SrTa₂O₆, LaLuO₃ and a bismuth borate.", "electronic_dielectric_constant": 2.97, "static_dielectric_constant": 9.79, "mean_born_charges_e": {"Al": 2.68, "Ba": 2.66, "Hf": 4.38, "O": -1.96}}, "run_times": ["r²SCAN+rVV10 relaxation, perturbation theory with a field and Allen–Feldman sums in our DFT code (99 atoms): 453 s on 16 vCPUs (AMD EPYC)."]}